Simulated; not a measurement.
{"formula": "Sr2AuSi3", "space_group": "Fmmm", "property": "orbital make-up of the electronic states", "method": {"name": "r²SCAN, with Löwdin's projections of the states", "program": "our DFT code", "known_error": "In our tests on 61 crystals, our DFT code and VASP agreed within 0.05 eV on a centre and 1 point on a share nine times in ten, but another choice of orbitals often changes a share by 10 to 60% of itself, and typically moves a centre by 0.1 eV, or by 0.3 for an early metal's d and 0.7 for a metal's p."}, "notes": ["Our DFT code projects the states on free atoms' orbitals, made orthogonal by Löwdin's method, and our own script averages over energy, so counts and shares are approximate.", "A shell's centre is the mean energy of the middle 80% of its filled states, over all its element's atoms, and its marks are the means around their 10% and 90% points. Its count includes its share of the bonds, so a formally empty shell has one too.", "Energies are from the Fermi level, and states are counted down to −12 eV, or −17 for Si 3p. A shell may have gaps between its marks, so its centre is a mean and needn't be a level. Weight in a distant band can pull a mark far out, and the centre too.", "Densities of states are of both spins, and are converged to about 5%, except beside narrow peaks and in dips. Those at the Fermi level are averaged over about 0.1 eV, so beside a steep edge they take in its tail.", "The rest of the states lies in shells that aren't named, such as most elements' outer s, or in no orbital, as between the atoms. Most metals' empty p shells aren't projected on, so their neighbours' counts and shares take in part of that weight.", "The empty d shell of Sr is projected on for the shares, and not for the counts.", "The d shell of Sr is wide enough to take in part of the neighbours' states, so its weight at the Fermi level can be too high.", "These states are calculated without spin–orbit coupling, which would split Au 5d."], "values": {"filled_shells": {"Au 5d": {"electrons_per_atom": 9.7, "centre_eV": -5.41, "lower_mark_eV": -6.5, "upper_mark_eV": -4.1}, "Si 3p": {"electrons_per_atom": 3.4, "centre_eV": -3.04, "lower_mark_eV": -7.1, "upper_mark_eV": -0.8}}, "states_at_the_fermi_level_per_eV_per_atom": 0.11, "mean_states_per_eV_per_atom_in_ranges_from_the_fermi_level": {"−1.5 to 0 eV": 0.35, "−0.3 to 0 eV": 0.2, "0 to 0.3 eV": 0.13, "0 to 1.5 eV": 0.29}, "shares_at_the_fermi_level_percent": {"Si 3p": 44, "Sr 4d": 42, "Au 5d": 3, "the rest": 11}, "states_at_the_fermi_level_per_eV_per_atom_of_its_element": {"Sr 4d": 0.14, "Au 5d": 0.02, "Si 3p": 0.1}}, "structure": {"cell": {"a": 8.367, "b": 9.34, "c": 14.479}, "sites": [["Sr", "8f", 0.25, 0.25, 0.25], ["Sr", "8h", 0, 0.2482, 0], ["Au", "8i", 0, 0, 0.3337], ["Si", "8i", 0, 0, 0.1634], ["Si", "16n", 0.2456, 0, 0.0816]], "relaxed_in": "r²SCAN", "starting_structure": "a calculated one, made by putting other elements into a structure from the Materials Project or the Crystallography Open Database and relaxing it with the learned potential PET-OMat"}, "ground_state": {"method": "r²SCAN", "program": "our DFT code", "energy_above_hull_meV_per_atom": 0, "magnetic_order": "none"}, "notes_on_the_results": {"notes": ["Within 1.5 eV of the Fermi level the density of states, per eV and atom and averaged over about 0.1 eV, is highest (0.60) at −0.95 eV. It stays above half of that from −1.23 to −0.28 eV. Within 1.5 eV of the Fermi level it is lowest (0.11) at +0.05 eV."]}, "run_times": {"this_property": ["Our DFT code, r²SCAN single point with density of states, 2 runs (12 atoms, 6×6×6 k-mesh, 12×12×12 k-mesh for the density of states): 34 to 36 s each on 16 vCPUs (AMD EPYC).", "Of these, the runs added for the analysis of the shells (methods run: r²SCAN) used 9.1 vCPU-minutes.", "Of these, the runs added for the analysis of the Fermi level (methods run: r²SCAN) used 9.6 vCPU-minutes.", "A calculation may also rest on runs that weren't added for it."]}}